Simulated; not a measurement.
{"series": "I in place of an atom near conductors' faces", "what_changes": "the face and the site", "about": "These values are gathered from the members' own records, and the series may have further members that aren't given here. A pair of members is compared in the methods that have both. The methods disagree on it if two put it in opposite orders, each by more than any stated margin, and it's otherwise too close to tell if one is within that margin. Signs are counted likewise. A percentage is null where the mean size is within the margin. Agreement between methods doesn't show that they're right.", "quantities": [{"quantity": "the formation energy at the inner site, in eV", "methods_and_checks": ["Plane-wave PAW DFT in VASP 6.6.1, with its usual datasets at 450 eV. rev-vdW-DF2 made the structures, from the proposals of the learned potential PET-MAD. RPBE, BEEF-vdW and r²SCAN+rVV10 are single points on those, with all lengths scaled to each one's own lattice. The face is an ideal one, in a small cell with no other defect, and energies are electronic unless they say otherwise. The outer site is that element's outermost, and the inner one the deepest that was calculated on the same sublattice, each with its depth under the face's outermost atoms. B, C, N, O, P, S, the halogens, Ga, As, In and Sb are counted from their hydrides less H2, H from H2, Mn from its free atom, and the rest from their solids. Our check against measurements, mostly quoted ones, had only lone atoms in pure metals, with no halogen and only two on a lattice site. It added the interstitials' zero-point energies. For the deepest H's energy against the enthalpy of solution in the bulk, in 14 cases (H), rev-vdW-DF2 was off by a mean 0.11 eV (24% of their mean size), and by 21% in the changes between them, which met our mark. The first figure is 42% in RPBE, 52% in BEEF-vdW and 23% in r²SCAN+rVV10. For the face's state against the deepest, beside the enthalpy of segregation, in 15 cases (C, S, Si and H), rev-vdW-DF2 was off by a mean 0.29 eV (23% of their mean size), and by 56% in the changes between them, which missed our mark. The first figure is 25% in RPBE, 25% in BEEF-vdW and 30% in r²SCAN+rVV10. Those on a lattice site were off by 0.70 eV (50%) and 0.75 eV (79%), against measurements that we had marked beforehand as weak."], "members": [{"member": "Al at 0.0 and 4.2 Å in NiAl(110)", "note": "At 0.0 Å the guest lies 1.4 Å off the site, beside or over the vacancy, rather than in it. The state at 0.0 Å isn't the lowest that was found. A structure with the guest over 2.4 Å from the site lies 0.14 eV lower, in rev-vdW-DF2 on the structures' mesh, and such structures weren't sought for themselves.", "rev-vdW-DF2": 4.39, "RPBE": 4.98, "BEEF-vdW": 4.69, "r²SCAN+rVV10": 5.17}, {"member": "Al at 0.0 and 4.2 Å in RuAl(110)", "note": "At 0.0 Å the guest lies 1.3 Å off the site, beside or over the vacancy, rather than in it.", "rev-vdW-DF2": 3.05, "RPBE": 3.74, "BEEF-vdW": 3.36, "r²SCAN+rVV10": 3.28}, {"member": "Al at 0.0 and 4.3 Å in RhAl(110)", "note": "At 0.0 Å the guest lies 1.2 Å off the site, beside or over the vacancy, rather than in it.", "rev-vdW-DF2": 6.0, "RPBE": 6.53, "BEEF-vdW": 6.19, "r²SCAN+rVV10": 6.88}, {"member": "Al at 0.0 and 4.4 Å in IrAl(110)", "note": "At 0.0 Å the guest lies 1.2 Å off the site, beside or over the vacancy, rather than in it. The state at 2.2 Å isn't the lowest that was found. A structure with the guest over 2.4 Å from the site lies 4.38 eV lower, in rev-vdW-DF2 on the structures' mesh, and such structures weren't sought for themselves.", "rev-vdW-DF2": 7.11, "RPBE": 7.68, "BEEF-vdW": 7.37, "r²SCAN+rVV10": 8.24}, {"member": "Al at 0.0 and 4.7 Å in Al(111)", "note": "The state at 2.4 Å isn't the lowest that was found. A structure with whole planes of the film slid sideways lies 2.09 eV lower, in rev-vdW-DF2 on the structures' mesh, and such structures weren't sought for themselves.", "rev-vdW-DF2": 2.1, "RPBE": 2.91, "BEEF-vdW": 2.74, "r²SCAN+rVV10": 2.99}, {"member": "Al at 0.0 and 4.7 Å in θ-CuAl₂(001)", "note": "The state at 4.7 Å may be a magnet, as its test with spin gave no usable energy.", "rev-vdW-DF2": 2.13, "RPBE": 2.79, "BEEF-vdW": 2.48, "r²SCAN+rVV10": 2.84}, {"member": "Al at 0.0 and 4.9 Å in Al₃Sc(111)", "note": "At 0.0 Å the guest lies 1.3 Å off the site, beside or over the vacancy, rather than in it. The state at 2.5 Å isn't the lowest that was found. A structure with the guest over 2.4 Å from the site lies 1.67 eV lower, in rev-vdW-DF2 on the structures' mesh, and such structures weren't sought for themselves.", "rev-vdW-DF2": 1.87, "RPBE": 2.58, "BEEF-vdW": 2.37, "r²SCAN+rVV10": 2.3}, {"member": "Al at 0.0 and 5.3 Å in Al₃Ta(110)", "note": "At 0.0 Å the guest lies 2.1 Å off the site, beside or over the vacancy, rather than in it. The state at 1.1 Å isn't the lowest that was found. A structure with the guest over 2.4 Å from the site lies 0.74 eV lower, in rev-vdW-DF2 on the structures' mesh, and such structures weren't sought for themselves.", "rev-vdW-DF2": 3.83, "RPBE": 4.59, "BEEF-vdW": 4.32, "r²SCAN+rVV10": 4.46}, {"member": "Al at 0.0 and 5.4 Å in Al₃Ti(110)", "note": "At 0.0 Å the guest lies 2.1 Å off the site, beside or over the vacancy, rather than in it.", "rev-vdW-DF2": 1.66, "RPBE": 2.49, "BEEF-vdW": 2.17, "r²SCAN+rVV10": 2.07}, {"member": "Al at 0.0 and 5.5 Å in γ-TiAl(110)", "rev-vdW-DF2": 2.16, "RPBE": 2.98, "BEEF-vdW": 2.64, "r²SCAN+rVV10": 2.47}, {"member": "Al at 0.0 and 5.7 Å in NiAl(100)", "note": "The clean slab may be a magnet, as its test with spin gave no usable energy.", "rev-vdW-DF2": 4.5, "RPBE": 5.1, "BEEF-vdW": 4.81, "r²SCAN+rVV10": 5.28}, {"member": "Al at 0.0 and 5.8 Å in RuAl(100)", "note": "The state at 0.0 Å isn't the lowest that was found. A structure with the guest over 2.4 Å from the site lies 0.53 eV lower, in rev-vdW-DF2 on the structures' mesh, and such structures weren't sought for themselves.", "rev-vdW-DF2": 3.05, "RPBE": 3.73, "BEEF-vdW": 3.35, "r²SCAN+rVV10": 3.24}, {"member": "Co at 0.0 and 3.8 Å in CoSi₂(110)", "note": "At 0.0 Å the guest lies 2.4 Å off the site, beside or over the vacancy, rather than in it.", "rev-vdW-DF2": 4.81, "RPBE": 5.3, "BEEF-vdW": 5.09, "r²SCAN+rVV10": 5.16}, {"member": "Co at 0.0 and 4.0 Å in Co(0001)", "note": "At 0.0 Å the guest lies 1.4 Å off the site, beside or over the vacancy, rather than in it.", "rev-vdW-DF2": 2.81, "RPBE": 3.38, "BEEF-vdW": 3.0, "r²SCAN+rVV10": 3.28}, {"member": "Co at 0.7 and 3.8 Å in CoSi₂(111)", "rev-vdW-DF2": 4.54, "RPBE": 5.02, "BEEF-vdW": 4.87, "r²SCAN+rVV10": 4.86}, {"member": "Cu at 0.0 and 3.7 Å in Cu(110)", "note": "The state at 2.5 Å isn't the lowest that was found. A structure with one of the film's atoms moved by over 1.5 Å lies 0.09 eV lower, in rev-vdW-DF2 on the structures' mesh, and such structures weren't sought for themselves.", "rev-vdW-DF2": 2.34, "RPBE": 2.81, "BEEF-vdW": 2.42, "r²SCAN+rVV10": 2.84}, {"member": "Cu at 0.0 and 4.1 Å in Cu(111)", "note": "At 0.0 Å the guest lies 1.6 Å off the site, beside or over the vacancy, rather than in it. The state at 2.1 Å isn't the lowest that was found. A structure with one of the film's atoms moved by over 1.5 Å lies 1.76 eV lower, in rev-vdW-DF2 on the structures' mesh, and such structures weren't sought for themselves.", "rev-vdW-DF2": 2.41, "RPBE": 2.86, "BEEF-vdW": 2.47, "r²SCAN+rVV10": 2.9}, {"member": "Cu at 0.0 and 5.4 Å in Cu(100)", "note": "At 0.0 Å the guest lies 1.4 Å off the site, beside or over the vacancy, rather than in it. The state at 0.0 Å isn't the lowest that was found. A structure with the guest over 2.4 Å from the site lies 0.15 eV lower, in rev-vdW-DF2 on the structures' mesh, and such structures weren't sought for themselves. The state at 1.8 Å isn't the lowest that was found. A structure with the guest over 2.4 Å from the site lies 3.34 eV lower, in rev-vdW-DF2 on the structures' mesh, and such structures weren't sought for themselves.", "rev-vdW-DF2": 2.22, "RPBE": 2.68, "BEEF-vdW": 2.28, "r²SCAN+rVV10": 2.67}, {"member": "Ir at 0.0 and 3.8 Å in Ir(100)", "note": "The state at 1.8 Å isn't the lowest that was found. A structure with the guest over 2.4 Å from the site lies 4.39 eV lower, in rev-vdW-DF2 on the structures' mesh, and such structures weren't sought for themselves.", "rev-vdW-DF2": 4.36, "RPBE": 5.0, "BEEF-vdW": 4.47, "r²SCAN+rVV10": 4.87}, {"member": "Ir at 0.0 and 4.4 Å in Ir(111)", "note": "At 0.0 Å the guest lies 2.1 Å off the site, beside or over the vacancy, rather than in it. The state at 0.0 Å isn't the lowest that was found. A structure with the guest over 2.4 Å from the site lies 0.05 eV lower, in rev-vdW-DF2 on the structures' mesh, and such structures weren't sought for themselves.", "rev-vdW-DF2": 4.27, "RPBE": 4.92, "BEEF-vdW": 4.39, "r²SCAN+rVV10": 4.78}, {"member": "Ir at 0.0 and 4.6 Å in Ir(211)", "note": "At 0.0 Å the guest lies 1.7 Å off the site, beside or over the vacancy, rather than in it. The state at 0.0 Å isn't the lowest that was found. A structure with the guest over 2.4 Å from the site lies 0.10 eV lower, in rev-vdW-DF2 on the structures' mesh, and such structures weren't sought for themselves. The state at 2.2 Å isn't the lowest that was found. A structure with one of the film's atoms moved by over 1.5 Å lies 2.72 eV lower, in rev-vdW-DF2 on the structures' mesh, and such structures weren't sought for themselves.", "rev-vdW-DF2": 4.42, "RPBE": 5.07, "BEEF-vdW": 4.54, "r²SCAN+rVV10": 4.93}, {"member": "Ir at 0.3 and 4.4 Å in IrAl(110)", "rev-vdW-DF2": 6.7, "RPBE": 7.3, "BEEF-vdW": 7.08, "r²SCAN+rVV10": 7.74}, {"member": "Ir at 0.6 and 3.5 Å in IrSi(011)", "note": "The state at 3.5 Å has a whole plane of the film shifted sideways by 0.4 Å, so its energy may depend on the slab's size. The state at 3.5 Å isn't the lowest that was found. A structure with one of the film's atoms moved by over 1.5 Å lies 0.61 eV lower, in rev-vdW-DF2 on the structures' mesh, and such structures weren't sought for themselves.", "rev-vdW-DF2": 4.29, "RPBE": 4.99, "BEEF-vdW": 4.77, "r²SCAN+rVV10": 4.99}, {"member": "Mo at 0.1 and 4.6 Å in tetragonal MoSi₂(110)", "note": "At 0.1 Å the guest lies 2.0 Å off the site, beside or over the vacancy, rather than in it. The state at 0.1 Å isn't the lowest that was found. A structure with the guest over 2.4 Å from the site lies 0.31 eV lower, in rev-vdW-DF2 on the structures' mesh, and such structures weren't sought for themselves. The state at 2.3 Å has one of the film's atoms 1.4 Å off its site, so its energy includes that rearrangement. The state at 2.3 Å isn't the lowest that was found. A structure with one of the film's atoms moved by over 1.5 Å lies 1.95 eV lower, in rev-vdW-DF2 on the structures' mesh, and such structures weren't sought for themselves.", "rev-vdW-DF2": 7.58, "RPBE": 8.43, "BEEF-vdW": 8.28, "r²SCAN+rVV10": 8.87}, {"member": "Mo at 0.6 and 4.1 Å in Mo₃Si(110)", "note": "At 0.6 Å the guest lies 2.2 Å off the site, beside or over the vacancy, rather than in it. The state at 0.6 Å isn't the lowest that was found. A structure with the guest over 2.4 Å from the site lies 0.52 eV lower, in rev-vdW-DF2 on the structures' mesh, and such structures weren't sought for themselves. The state at 1.5 Å isn't the lowest that was found. A structure with the guest over 2.4 Å from the site lies 0.64 eV lower, in rev-vdW-DF2 on the structures' mesh, and such structures weren't sought for themselves.", "rev-vdW-DF2": 4.97, "RPBE": 5.65, "BEEF-vdW": 5.3, "r²SCAN+rVV10": 5.61}, {"member": "Mo at 1.1 and 5.0 Å in tetragonal MoSi₂(112)", "note": "The state at 3.1 Å isn't the lowest that was found. A structure with one of the film's atoms moved by over 1.5 Å lies 3.69 eV lower, in rev-vdW-DF2 on the structures' mesh, and such structures weren't sought for themselves. The state at 5.0 Å isn't the lowest that was found. A structure with one of the film's atoms moved by over 1.5 Å lies 0.40 eV lower, in rev-vdW-DF2 on the structures' mesh, and such structures weren't sought for themselves.", "rev-vdW-DF2": 7.28, "RPBE": 8.1, "BEEF-vdW": 7.9, "r²SCAN+rVV10": 8.52}, {"member": "Mo at 1.2 and 4.6 Å in hexagonal MoSi₂(10-11)", "note": "The state at 4.6 Å isn't the lowest that was found. A structure with one of the film's atoms moved by over 1.5 Å lies 0.56 eV lower, in rev-vdW-DF2 on the structures' mesh, and such structures weren't sought for themselves.", "rev-vdW-DF2": 7.06, "RPBE": 7.84, "BEEF-vdW": 7.69, "r²SCAN+rVV10": 8.03}, {"member": "N at 0.0 and 4.3 Å in TiN(100)", "note": "At 0.0 Å the guest lies 2.0 Å off the site, beside or over the vacancy, rather than in it. The state at 0.0 Å may be a magnet, as its test with spin gave no usable energy. The state at 4.3 Å may be a magnet, as its test with spin gave no usable energy.", "rev-vdW-DF2": 10.4, "RPBE": 10.12, "BEEF-vdW": 10.23, "r²SCAN+rVV10": 10.98}, {"member": "N at 0.0 and 4.8 Å in ε-TaN(10-11)", "note": "At 0.0 Å the guest lies 1.9 Å off the site, beside or over the vacancy, rather than in it. The state at 0.0 Å isn't the lowest that was found. A structure with the guest over 2.4 Å from the site lies 0.22 eV lower, in rev-vdW-DF2 on the structures' mesh, and such structures weren't sought for themselves. The state at 2.4 Å isn't the lowest that was found. A structure with the guest over 2.4 Å from the site lies 10.22 eV lower, in rev-vdW-DF2 on the structures' mesh, and such structures weren't sought for themselves.", "rev-vdW-DF2": 10.54, "RPBE": 10.41, "BEEF-vdW": 10.51, "r²SCAN+rVV10": 11.13}, {"member": "Nb at 0.0 and 4.6 Å in Nb(110)", "note": "At 0.0 Å the guest lies 2.0 Å off the site, beside or over the vacancy, rather than in it."}, {"member": "Nb at 0.7 and 4.1 Å in NbSi₂(10-12)", "note": "At 0.7 Å the guest lies 2.0 Å off the site, beside or over the vacancy, rather than in it. At 4.1 Å the guest lies 1.0 Å off the site, beside or over the vacancy, rather than in it. The state at 0.7 Å has one of the film's atoms 1.4 Å off its site, so its energy includes that rearrangement. The state at 1.2 Å has one of the film's atoms 1.2 Å off its site, so its energy includes that rearrangement. The state at 4.1 Å has one of the film's atoms 1.3 Å off its site, so its energy includes that rearrangement.", "rev-vdW-DF2": 5.76, "RPBE": 6.57, "BEEF-vdW": 6.41, "r²SCAN+rVV10": 6.58}, {"member": "Ni at 0.0 and 4.0 Å in Ni(111)", "note": "At 0.0 Å the guest lies 1.3 Å off the site, beside or over the vacancy, rather than in it.", "rev-vdW-DF2": 2.17, "RPBE": 2.78, "BEEF-vdW": 2.35, "r²SCAN+rVV10": 2.69}, {"member": "Ni at 0.0 and 4.4 Å in δ-Ni₂Si(100)", "note": "The clean slab may be a magnet, as its test with spin gave no usable energy. The state at 4.4 Å isn't the lowest that was found. A structure with one of the film's atoms moved by over 1.5 Å lies 1.58 eV lower, in rev-vdW-DF2 on the structures' mesh, and such structures weren't sought for themselves.", "rev-vdW-DF2": 5.64, "RPBE": 6.17, "BEEF-vdW": 5.95, "r²SCAN+rVV10": 6.58}, {"member": "Ni at 0.0 and 5.2 Å in Ni(100)", "note": "At 0.0 Å the guest lies 1.3 Å off the site, beside or over the vacancy, rather than in it. The state at 0.0 Å isn't the lowest that was found. A structure with the guest over 2.4 Å from the site lies 0.08 eV lower, in rev-vdW-DF2 on the structures' mesh, and such structures weren't sought for themselves. The state at 1.7 Å has one of the film's atoms 1.4 Å off its site, so its energy includes that rearrangement. The state at 1.7 Å isn't the lowest that was found. A structure with the guest over 2.4 Å from the site lies 3.20 eV lower, in rev-vdW-DF2 on the structures' mesh, and such structures weren't sought for themselves.", "rev-vdW-DF2": 2.05, "RPBE": 2.67, "BEEF-vdW": 2.23, "r²SCAN+rVV10": 2.62}, {"member": "Ni at 0.1 and 5.0 Å in NiSi(010)", "note": "The state at 3.3 Å isn't the lowest that was found. A structure with one of the film's atoms moved by over 1.5 Å lies 1.22 eV lower, in rev-vdW-DF2 on the structures' mesh, and such structures weren't sought for themselves. The state at 5.0 Å isn't the lowest that was found. A structure with one of the film's atoms moved by over 1.5 Å lies 0.36 eV lower, in rev-vdW-DF2 on the structures' mesh, and such structures weren't sought for themselves.", "rev-vdW-DF2": 6.06, "RPBE": 6.54, "BEEF-vdW": 6.26, "r²SCAN+rVV10": 6.77}, {"member": "Ni at 0.2 and 4.2 Å in NiAl(110)", "note": "The state at 2.1 Å isn't the lowest that was found. A structure with one of the film's atoms moved by over 1.5 Å lies 3.03 eV lower, in rev-vdW-DF2 on the structures' mesh, and such structures weren't sought for themselves.", "rev-vdW-DF2": 5.94, "RPBE": 6.39, "BEEF-vdW": 6.22, "r²SCAN+rVV10": 6.76}, {"member": "Ni at 0.3 and 4.0 Å in NiSi(111)", "note": "The state at 4.0 Å isn't the lowest that was found. A structure with one of the film's atoms moved by over 1.5 Å lies 2.47 eV lower, in rev-vdW-DF2 on the structures' mesh, and such structures weren't sought for themselves.", "rev-vdW-DF2": 5.82, "RPBE": 6.3, "BEEF-vdW": 6.01, "r²SCAN+rVV10": 6.55}, {"member": "Ni at 0.7 and 3.8 Å in NiSi₂(111)", "note": "At 3.8 Å the guest lies 1.1 Å off the site, beside or over the vacancy, rather than in it. The state at 3.8 Å has one of the film's atoms 1.2 Å off its site, so its energy includes that rearrangement. The state at 3.8 Å isn't the lowest that was found. A structure with one of the film's atoms moved by over 1.5 Å lies 0.24 eV lower, in rev-vdW-DF2 on the structures' mesh, and such structures weren't sought for themselves.", "rev-vdW-DF2": 6.11, "RPBE": 6.57, "BEEF-vdW": 6.25, "r²SCAN+rVV10": 7.37}, {"member": "Ni at 1.4 and 4.3 Å in NiAl(100)", "note": "The clean slab may be a magnet, as its test with spin gave no usable energy.", "rev-vdW-DF2": 5.68, "RPBE": 6.16, "BEEF-vdW": 5.99, "r²SCAN+rVV10": 6.54}, {"member": "Pd at 0.0 and 3.9 Å in Pd(100)", "note": "At 0.0 Å the guest lies 0.9 Å off the site, beside or over the vacancy, rather than in it.", "rev-vdW-DF2": 0.1, "BEEF-vdW": 0.2}, {"member": "Pd at 0.0 and 4.5 Å in Pd(111)", "note": "At 0.0 Å the guest lies 0.9 Å off the site, beside or over the vacancy, rather than in it.", "r²SCAN+rVV10": 0.4}, {"member": "Pt at 0.0 and 4.6 Å in Pt(111)", "note": "At 0.0 Å the guest lies 2.3 Å off the site, beside or over the vacancy, rather than in it.", "rev-vdW-DF2": 1.96, "RPBE": 2.59, "BEEF-vdW": 2.03, "r²SCAN+rVV10": 2.38}, {"member": "Pt at 1.0 and 4.0 Å in PtSi(011)", "note": "The state at 4.0 Å has a whole plane of the film shifted sideways by 0.3 Å, so its energy may depend on the slab's size. The state at 4.0 Å isn't the lowest that was found. A structure with one of the film's atoms moved by over 1.5 Å lies 1.25 eV lower, in rev-vdW-DF2 on the structures' mesh, and such structures weren't sought for themselves.", "rev-vdW-DF2": 5.62, "RPBE": 6.19, "BEEF-vdW": 5.83, "r²SCAN+rVV10": 6.41}, {"member": "Rh at 0.0 and 3.7 Å in Rh(100)", "note": "At 0.0 Å the guest lies 1.2 Å off the site, beside or over the vacancy, rather than in it. The state at 0.0 Å isn't the lowest that was found. A structure with the guest over 2.4 Å from the site lies 0.20 eV lower, in rev-vdW-DF2 on the structures' mesh, and such structures weren't sought for themselves. The state at 1.8 Å isn't the lowest that was found. A structure with the guest over 2.4 Å from the site lies 2.88 eV lower, in rev-vdW-DF2 on the structures' mesh, and such structures weren't sought for themselves.", "rev-vdW-DF2": 2.2, "RPBE": 2.75, "BEEF-vdW": 2.23, "r²SCAN+rVV10": 2.44}, {"member": "Rh at 0.0 and 4.3 Å in Rh(111)", "note": "At 0.0 Å the guest lies 1.3 Å off the site, beside or over the vacancy, rather than in it.", "rev-vdW-DF2": 2.24, "RPBE": 2.81, "BEEF-vdW": 2.26, "r²SCAN+rVV10": 2.48}, {"member": "Rh at 0.0 and 4.5 Å in Rh(211)", "note": "At 0.0 Å the guest lies 1.3 Å off the site, beside or over the vacancy, rather than in it. The state at 0.7 Å isn't the lowest that was found. A structure with the guest over 2.4 Å from the site lies 0.26 eV lower, in rev-vdW-DF2 on the structures' mesh, and such structures weren't sought for themselves. The state at 2.2 Å isn't the lowest that was found. A structure with one of the film's atoms moved by over 1.5 Å lies 2.82 eV lower, in rev-vdW-DF2 on the structures' mesh, and such structures weren't sought for themselves.", "rev-vdW-DF2": 2.35, "RPBE": 2.92, "BEEF-vdW": 2.37, "r²SCAN+rVV10": 2.61}, {"member": "Rh at 0.0 and 5.2 Å in Rh(110)", "note": "At 0.0 Å the guest lies 1.5 Å off the site, beside or over the vacancy, rather than in it. The state at 0.0 Å isn't the lowest that was found. A structure with the guest over 2.4 Å from the site lies 0.21 eV lower, in rev-vdW-DF2 on the structures' mesh, and such structures weren't sought for themselves.", "rev-vdW-DF2": 2.21, "RPBE": 2.76, "BEEF-vdW": 2.2, "r²SCAN+rVV10": 2.42}, {"member": "Rh at 0.2 and 4.3 Å in RhAl(110)", "note": "At 0.2 Å the guest lies 2.4 Å off the site, beside or over the vacancy, rather than in it. The state at 2.3 Å isn't the lowest that was found. A structure with one of the film's atoms moved by over 1.5 Å lies 3.22 eV lower, in rev-vdW-DF2 on the structures' mesh, and such structures weren't sought for themselves.", "rev-vdW-DF2": 6.77, "RPBE": 7.31, "BEEF-vdW": 7.05, "r²SCAN+rVV10": 7.69}, {"member": "Ru at 0.0 and 3.9 Å in Ru(10-15)", "note": "At 0.0 Å the guest lies 1.3 Å off the site, beside or over the vacancy, rather than in it. The state at 2.3 Å isn't the lowest that was found. A structure with one of the film's atoms moved by over 1.5 Å lies 5.42 eV lower, in rev-vdW-DF2 on the structures' mesh, and such structures weren't sought for themselves.", "rev-vdW-DF2": 3.49, "RPBE": 4.1, "BEEF-vdW": 3.6, "r²SCAN+rVV10": 3.81}, {"member": "Ru at 0.0 and 4.2 Å in Ru(0001)", "note": "At 0.0 Å the guest lies 1.3 Å off the site, beside or over the vacancy, rather than in it.", "rev-vdW-DF2": 3.57, "RPBE": 4.18, "BEEF-vdW": 3.65, "r²SCAN+rVV10": 3.89}, {"member": "Ru at 0.0 and 4.2 Å in RuAl(110)", "rev-vdW-DF2": 3.67, "RPBE": 4.35, "BEEF-vdW": 4.04, "r²SCAN+rVV10": 4.09}, {"member": "Ru at 0.0 and 4.4 Å in Ru(10-11)", "note": "At 0.0 Å the guest lies 1.6 Å off the site, beside or over the vacancy, rather than in it. The state at 0.0 Å isn't the lowest that was found. A structure with the guest over 2.4 Å from the site lies 0.06 eV lower, in rev-vdW-DF2 on the structures' mesh, and such structures weren't sought for themselves.", "rev-vdW-DF2": 3.5, "RPBE": 4.1, "BEEF-vdW": 3.59, "r²SCAN+rVV10": 3.79}, {"member": "Ru at 0.0 and 4.6 Å in Ru(10-10)", "note": "At 0.0 Å the guest lies 1.3 Å off the site, beside or over the vacancy, rather than in it. The state at 0.0 Å isn't the lowest that was found. A structure with the guest over 2.4 Å from the site lies 0.10 eV lower, in rev-vdW-DF2 on the structures' mesh, and such structures weren't sought for themselves.", "rev-vdW-DF2": 3.64, "RPBE": 4.24, "BEEF-vdW": 3.73, "r²SCAN+rVV10": 3.96}, {"member": "Ru at 0.2 and 4.2 Å in CsCl-type RuSi(110)", "rev-vdW-DF2": 7.19, "RPBE": 7.89, "BEEF-vdW": 7.64, "r²SCAN+rVV10": 8.57}, {"member": "Ru at 1.3 and 4.3 Å in RuAl(100)", "note": "The state at 1.3 Å isn't the lowest that was found. A structure with the guest over 2.4 Å from the site lies 5.19 eV lower, in rev-vdW-DF2 on the structures' mesh, and such structures weren't sought for themselves.", "rev-vdW-DF2": 3.66, "RPBE": 4.37, "BEEF-vdW": 4.06, "r²SCAN+rVV10": 4.08}, {"member": "Sc at 0.0 and 4.8 Å in ScSi(010)", "note": "The state at 4.8 Å may be a magnet, as its test with spin gave no usable energy. The state at 4.8 Å isn't the lowest that was found. A structure with one of the film's atoms moved by over 1.5 Å lies 0.92 eV lower, in rev-vdW-DF2 on the structures' mesh, and such structures weren't sought for themselves.", "rev-vdW-DF2": 3.78, "RPBE": 4.36, "BEEF-vdW": 4.17, "r²SCAN+rVV10": 4.26}, {"member": "Sc at 0.2 and 4.9 Å in Al₃Sc(111)", "note": "At 0.2 Å the guest lies 2.3 Å off the site, beside or over the vacancy, rather than in it. The state at 2.6 Å isn't the lowest that was found. A structure with one of the film's atoms moved by over 1.5 Å lies 0.92 eV lower, in rev-vdW-DF2 on the structures' mesh, and such structures weren't sought for themselves.", "rev-vdW-DF2": 5.0, "RPBE": 5.55, "BEEF-vdW": 5.51, "r²SCAN+rVV10": 5.86}, {"member": "Si at 0.0 and 3.2 Å in Mo₃Si(110)", "rev-vdW-DF2": 4.61, "RPBE": 5.36, "BEEF-vdW": 4.94, "r²SCAN+rVV10": 5.07}, {"member": "Si at 0.0 and 3.8 Å in CoSi₂(110)", "note": "At 0.0 Å the guest lies 1.2 Å off the site, beside or over the vacancy, rather than in it.", "rev-vdW-DF2": 3.37, "RPBE": 4.02, "BEEF-vdW": 3.67, "r²SCAN+rVV10": 3.82}, {"member": "Si at 0.0 and 4.1 Å in NbSi₂(10-12)", "note": "At 0.0 Å the guest lies 1.8 Å off the site, beside or over the vacancy, rather than in it. The state at 1.9 Å isn't the lowest that was found. A structure with one of the film's atoms moved by over 1.5 Å lies 1.34 eV lower, in rev-vdW-DF2 on the structures' mesh, and such structures weren't sought for themselves.", "rev-vdW-DF2": 2.9, "RPBE": 3.7, "BEEF-vdW": 3.37, "r²SCAN+rVV10": 3.28}, {"member": "Si at 0.0 and 4.2 Å in CsCl-type RuSi(110)", "note": "At 0.0 Å the guest lies 1.4 Å off the site, beside or over the vacancy, rather than in it.", "rev-vdW-DF2": 4.92, "RPBE": 5.66, "BEEF-vdW": 5.29, "r²SCAN+rVV10": 5.8}, {"member": "Si at 0.0 and 4.2 Å in MnP-type RhSi(011)", "note": "At 0.0 Å the guest lies 0.8 Å off the site, beside or over the vacancy, rather than in it. The state at 1.4 Å isn't the lowest that was found. A structure with the guest over 2.4 Å from the site lies 1.63 eV lower, in rev-vdW-DF2 on the structures' mesh, and such structures weren't sought for themselves. The state at 4.2 Å has a whole plane of the film shifted sideways by 0.4 Å, so its energy may depend on the slab's size.", "rev-vdW-DF2": 2.78, "RPBE": 3.49, "BEEF-vdW": 3.13, "r²SCAN+rVV10": 3.14}, {"member": "Si at 0.0 and 4.2 Å in TaSi₂(10-12)", "note": "At 0.0 Å the guest lies 1.7 Å off the site, beside or over the vacancy, rather than in it.", "rev-vdW-DF2": 3.53, "RPBE": 4.33, "BEEF-vdW": 4.03, "r²SCAN+rVV10": 3.99}, {"member": "Si at 0.0 and 4.4 Å in C54-TiSi₂(111)", "note": "At 0.0 Å the guest lies 1.2 Å off the site, beside or over the vacancy, rather than in it.", "rev-vdW-DF2": 2.4, "RPBE": 3.21, "BEEF-vdW": 2.93, "r²SCAN+rVV10": 2.8}, {"member": "Si at 0.0 and 4.4 Å in CoSi(100)", "note": "At 0.0 Å the guest lies 1.7 Å off the site, beside or over the vacancy, rather than in it. The clean slab may be a magnet, as its test with spin gave no usable energy.", "rev-vdW-DF2": 5.24, "RPBE": 5.91, "BEEF-vdW": 5.56, "r²SCAN+rVV10": 5.98}, {"member": "Si at 0.0 and 4.4 Å in tetragonal MoSi₂(112)", "note": "At 0.0 Å the guest lies 1.8 Å off the site, beside or over the vacancy, rather than in it. The state at 2.5 Å isn't the lowest that was found. A structure with one of the film's atoms moved by over 1.5 Å lies 0.17 eV lower, in rev-vdW-DF2 on the structures' mesh, and such structures weren't sought for themselves.", "rev-vdW-DF2": 3.58, "RPBE": 4.38, "BEEF-vdW": 4.04, "r²SCAN+rVV10": 4.14}, {"member": "Si at 0.0 and 4.4 Å in tetragonal WSi₂(112)", "note": "At 0.0 Å the guest lies 1.8 Å off the site, beside or over the vacancy, rather than in it.", "rev-vdW-DF2": 4.02, "RPBE": 4.83, "BEEF-vdW": 4.5, "r²SCAN+rVV10": 4.57}, {"member": "Si at 0.0 and 4.5 Å in IrSi(011)", "note": "The state at 1.5 Å has a whole plane of the film shifted sideways by 0.3 Å, so its energy may depend on the slab's size. The state at 1.5 Å isn't the lowest that was found. A structure with the guest over 2.4 Å from the site lies 1.69 eV lower, in rev-vdW-DF2 on the structures' mesh, and such structures weren't sought for themselves. The state at 2.7 Å has a whole plane of the film shifted sideways by 0.3 Å, so its energy may depend on the slab's size. The state at 4.5 Å has a whole plane of the film shifted sideways by 0.4 Å, so its energy may depend on the slab's size.", "rev-vdW-DF2": 3.25, "RPBE": 3.95, "BEEF-vdW": 3.63, "r²SCAN+rVV10": 3.63}, {"member": "Si at 0.0 and 4.5 Å in hexagonal MoSi₂(10-11)", "note": "At 0.0 Å the guest lies 2.1 Å off the site, beside or over the vacancy, rather than in it. The state at 2.7 Å isn't the lowest that was found. A structure with one of the film's atoms moved by over 1.5 Å lies 1.28 eV lower, in rev-vdW-DF2 on the structures' mesh, and such structures weren't sought for themselves.", "rev-vdW-DF2": 4.22, "RPBE": 5.01, "BEEF-vdW": 4.71, "r²SCAN+rVV10": 4.75}, {"member": "Si at 0.0 and 4.5 Å in tetragonal MoSi₂(110)", "note": "At 0.0 Å the guest lies 2.3 Å off the site, beside or over the vacancy, rather than in it.", "rev-vdW-DF2": 4.26, "RPBE": 5.09, "BEEF-vdW": 4.78, "r²SCAN+rVV10": 4.88}, {"member": "Si at 0.0 and 4.6 Å in C54-TiSi₂(131)", "note": "The state at 0.5 Å isn't the lowest that was found. A structure with the guest over 2.4 Å from the site lies 0.45 eV lower, in rev-vdW-DF2 on the structures' mesh, and such structures weren't sought for themselves.", "rev-vdW-DF2": 2.02, "RPBE": 2.79, "BEEF-vdW": 2.54, "r²SCAN+rVV10": 2.35}, {"member": "Si at 0.0 and 4.6 Å in NiSi₂(111)", "note": "At 0.0 Å the guest lies 1.1 Å off the site, beside or over the vacancy, rather than in it. The state at 1.4 Å isn't the lowest that was found. A structure with the guest over 2.4 Å from the site lies 3.81 eV lower, in rev-vdW-DF2 on the structures' mesh, and such structures weren't sought for themselves. The state at 3.0 Å has a whole plane of the film shifted sideways by 0.4 Å, so its energy may depend on the slab's size.", "rev-vdW-DF2": 3.74, "RPBE": 4.36, "BEEF-vdW": 4.04, "r²SCAN+rVV10": 4.75}, {"member": "Si at 0.0 and 4.9 Å in NiSi(111)", "note": "At 0.0 Å the guest lies 0.8 Å off the site, beside or over the vacancy, rather than in it.", "rev-vdW-DF2": 3.27, "RPBE": 3.89, "BEEF-vdW": 3.5, "r²SCAN+rVV10": 3.77}, {"member": "Si at 0.0 and 5.0 Å in NiSi(010)", "note": "At 0.0 Å the guest lies 1.9 Å off the site, beside or over the vacancy, rather than in it.", "rev-vdW-DF2": 3.38, "RPBE": 4.04, "BEEF-vdW": 3.67, "r²SCAN+rVV10": 3.87}, {"member": "Si at 0.0 and 5.0 Å in TiSi(210)", "note": "At 0.0 Å the guest lies 1.6 Å off the site, beside or over the vacancy, rather than in it.", "rev-vdW-DF2": 3.61, "RPBE": 4.41, "BEEF-vdW": 4.13, "r²SCAN+rVV10": 4.08}, {"member": "Si at 0.0 and 5.1 Å in PtSi(011)", "note": "At 0.0 Å the guest lies 2.2 Å off the site, beside or over the vacancy, rather than in it. The state at 0.0 Å isn't the lowest that was found. A structure with the guest over 2.4 Å from the site lies 0.19 eV lower, in rev-vdW-DF2 on the structures' mesh, and such structures weren't sought for themselves.", "rev-vdW-DF2": 3.51, "RPBE": 4.06, "BEEF-vdW": 3.63, "r²SCAN+rVV10": 3.99}, {"member": "Si at 0.0 and 5.1 Å in Ti₅Si₃(0001)", "note": "At 0.0 Å the guest lies 1.1 Å off the site, beside or over the vacancy, rather than in it. The state at 5.1 Å may be a magnet, as its test with spin gave no usable energy.", "rev-vdW-DF2": 2.23, "RPBE": 3.07, "BEEF-vdW": 2.71, "r²SCAN+rVV10": 2.52}, {"member": "Si at 0.0 and 5.4 Å in C49-TiSi₂(021)", "note": "At 0.0 Å the guest lies 1.9 Å off the site, beside or over the vacancy, rather than in it.", "rev-vdW-DF2": 3.22, "RPBE": 3.98, "BEEF-vdW": 3.72, "r²SCAN+rVV10": 3.68}, {"member": "Si at 0.0 and 5.6 Å in ZrSi₂(021)", "note": "At 0.0 Å the guest lies 2.1 Å off the site, beside or over the vacancy, rather than in it.", "rev-vdW-DF2": 2.79, "RPBE": 3.54, "BEEF-vdW": 3.25, "r²SCAN+rVV10": 3.14}, {"member": "Si at 0.0 and 6.1 Å in CoSi₂(111)", "note": "At 0.0 Å the guest lies 0.9 Å off the site, beside or over the vacancy, rather than in it. The state at 1.5 Å isn't the lowest that was found. A structure with the guest over 2.4 Å from the site lies 2.41 eV lower, in rev-vdW-DF2 on the structures' mesh, and such structures weren't sought for themselves.", "rev-vdW-DF2": 3.29, "RPBE": 3.95, "BEEF-vdW": 3.62, "r²SCAN+rVV10": 3.8}, {"member": "Si at 0.4 and 5.4 Å in ScSi(010)", "note": "At 0.4 Å the guest lies 2.1 Å off the site, beside or over the vacancy, rather than in it. The state at 0.4 Å may be a magnet, as its test with spin gave no usable energy.", "rev-vdW-DF2": 1.91, "RPBE": 2.71, "BEEF-vdW": 2.37, "r²SCAN+rVV10": 2.21}, {"member": "Si at 0.6 and 3.5 Å in δ-Ni₂Si(100)", "note": "At 0.6 Å the guest lies 1.6 Å off the site, beside or over the vacancy, rather than in it. At 3.5 Å the guest lies 1.1 Å off the site, beside or over the vacancy, rather than in it. The clean slab may be a magnet, as its test with spin gave no usable energy. The state at 3.1 Å isn't the lowest that was found. A structure with one of the film's atoms moved by over 1.5 Å lies 0.09 eV lower, in rev-vdW-DF2 on the structures' mesh, and such structures weren't sought for themselves. The state at 3.5 Å has one of the film's atoms 1.4 Å off its site, so its energy includes that rearrangement.", "rev-vdW-DF2": 3.4, "RPBE": 4.03, "BEEF-vdW": 3.66, "r²SCAN+rVV10": 3.93}, {"member": "Ta at 0.0 and 4.6 Å in Ta(110)", "note": "At 0.0 Å the guest lies 2.1 Å off the site, beside or over the vacancy, rather than in it.", "rev-vdW-DF2": 1.66, "RPBE": 2.43, "BEEF-vdW": 2.08, "r²SCAN+rVV10": 1.8}, {"member": "Ta at 0.8 and 4.2 Å in TaSi₂(10-12)", "note": "At 0.8 Å the guest lies 2.1 Å off the site, beside or over the vacancy, rather than in it. The state at 0.8 Å has one of the film's atoms 1.3 Å off its site, so its energy includes that rearrangement. The state at 4.2 Å isn't the lowest that was found. A structure with one of the film's atoms moved by over 1.5 Å lies 0.42 eV lower, in rev-vdW-DF2 on the structures' mesh, and such structures weren't sought for themselves.", "rev-vdW-DF2": 6.33, "RPBE": 7.07, "BEEF-vdW": 6.95, "r²SCAN+rVV10": 7.26}, {"member": "Ta at 1.3 and 4.0 Å in Al₃Ta(110)", "note": "At 4.0 Å the guest lies 1.2 Å off the site, beside or over the vacancy, rather than in it. The state at 4.0 Å has one of the film's atoms 1.2 Å off its site, so its energy includes that rearrangement.", "rev-vdW-DF2": 4.11, "RPBE": 4.87, "BEEF-vdW": 4.7, "r²SCAN+rVV10": 5.08}, {"member": "Ti at 0.0 and 4.5 Å in Ti(0001)", "note": "At 0.0 Å the guest lies 1.3 Å off the site, beside or over the vacancy, rather than in it. The clean slab is 0.02 eV lower with spin in rev-vdW-DF2, with a moment of 5.1 μB. Every method's energy includes that gain, and the structure wasn't relaxed with it. The state at 0.0 Å isn't the lowest that was found. A structure with one of the film's atoms moved by over 1.5 Å lies 0.18 eV lower, in rev-vdW-DF2 on the structures' mesh, and such structures weren't sought for themselves. The state at 2.2 Å is 0.02 eV lower with spin in rev-vdW-DF2, with a moment of 6.0 μB. Every method's energy includes that gain, and the structure wasn't relaxed with it. The state at 4.5 Å is 0.02 eV lower with spin in rev-vdW-DF2, with a moment of 5.7 μB. Every method's energy includes that gain, and the structure wasn't relaxed with it.", "rev-vdW-DF2": 0.2}, {"member": "Ti at 0.0 and 4.6 Å in C54-TiSi₂(131)", "note": "At 0.0 Å the guest lies 2.3 Å off the site, beside or over the vacancy, rather than in it. The state at 0.0 Å isn't the lowest that was found. A structure with the guest over 2.4 Å from the site lies 0.53 eV lower, in rev-vdW-DF2 on the structures' mesh, and such structures weren't sought for themselves. The state at 2.8 Å has one of the film's atoms 1.2 Å off its site, so its energy includes that rearrangement. The state at 2.8 Å isn't the lowest that was found. A structure with one of the film's atoms moved by over 1.5 Å lies 3.47 eV lower, in rev-vdW-DF2 on the structures' mesh, and such structures weren't sought for themselves. The state at 4.6 Å isn't the lowest that was found. A structure with one of the film's atoms moved by over 1.5 Å lies 0.68 eV lower, in rev-vdW-DF2 on the structures' mesh, and such structures weren't sought for themselves.", "rev-vdW-DF2": 6.04, "RPBE": 6.7, "BEEF-vdW": 6.63, "r²SCAN+rVV10": 6.82}, {"member": "Ti at 0.2 and 4.2 Å in TiN(100)", "note": "The state at 2.2 Å may be a magnet, as its test with spin gave no usable energy. The state at 2.2 Å isn't the lowest that was found. A structure with the guest over 2.4 Å from the site lies 10.84 eV lower, in rev-vdW-DF2 on the structures' mesh, and such structures weren't sought for themselves.", "rev-vdW-DF2": 11.44, "RPBE": 11.58, "BEEF-vdW": 11.3, "r²SCAN+rVV10": 11.99}, {"member": "Ti at 0.2 and 5.1 Å in Ti₅Si₃(0001)", "note": "At 5.1 Å the guest lies 1.5 Å off the site, beside or over the vacancy, rather than in it. The state at 1.1 Å isn't the lowest that was found. A structure with one of the film's atoms moved by over 1.5 Å lies 5.38 eV lower, in rev-vdW-DF2 on the structures' mesh, and such structures weren't sought for themselves. The state at 5.1 Å has a whole plane of the film shifted sideways by 0.3 Å, so its energy may depend on the slab's size.", "rev-vdW-DF2": 3.28, "RPBE": 4.07, "BEEF-vdW": 3.84, "r²SCAN+rVV10": 3.85}, {"member": "Ti at 0.4 and 5.1 Å in TiSi(210)", "note": "The state at 3.1 Å isn't the lowest that was found. A structure with one of the film's atoms moved by over 1.5 Å lies 0.57 eV lower, in rev-vdW-DF2 on the structures' mesh, and such structures weren't sought for themselves.", "rev-vdW-DF2": 6.12, "RPBE": 6.74, "BEEF-vdW": 6.58, "r²SCAN+rVV10": 6.9}, {"member": "Ti at 1.0 and 4.5 Å in C49-TiSi₂(021)", "note": "At 4.5 Å the guest lies 1.1 Å off the site, beside or over the vacancy, rather than in it. The state at 4.5 Å has one of the film's atoms 1.4 Å off its site, so its energy includes that rearrangement. The state at 4.5 Å isn't the lowest that was found. A structure with one of the film's atoms moved by over 1.5 Å lies 2.76 eV lower, in rev-vdW-DF2 on the structures' mesh, and such structures weren't sought for themselves.", "rev-vdW-DF2": 6.21, "RPBE": 6.8, "BEEF-vdW": 6.76, "r²SCAN+rVV10": 6.93}, {"member": "Ti at 1.0 and 4.7 Å in C54-TiSi₂(111)", "rev-vdW-DF2": 6.36, "RPBE": 7.02, "BEEF-vdW": 6.93, "r²SCAN+rVV10": 7.18}, {"member": "Ti at 1.3 and 4.0 Å in Al₃Ti(110)", "note": "At 4.0 Å the guest lies 1.3 Å off the site, beside or over the vacancy, rather than in it. The state at 4.0 Å has one of the film's atoms 1.2 Å off its site, so its energy includes that rearrangement.", "rev-vdW-DF2": 3.18, "RPBE": 3.93, "BEEF-vdW": 3.77, "r²SCAN+rVV10": 3.98}, {"member": "Ti at 1.3 and 4.2 Å in γ-TiAl(110)", "note": "At 1.3 Å the guest lies 1.9 Å off the site, beside or over the vacancy, rather than in it. The state at 1.3 Å isn't the lowest that was found. A structure with the guest over 2.4 Å from the site lies 0.28 eV lower, in rev-vdW-DF2 on the structures' mesh, and such structures weren't sought for themselves.", "rev-vdW-DF2": 2.64, "RPBE": 3.33, "BEEF-vdW": 3.11, "r²SCAN+rVV10": 3.09}, {"member": "W at 0.0 and 4.4 Å in W(110)", "note": "At 0.0 Å the guest lies 2.0 Å off the site, beside or over the vacancy, rather than in it.", "rev-vdW-DF2": 4.61, "RPBE": 5.37, "BEEF-vdW": 5.01, "r²SCAN+rVV10": 5.2}, {"member": "W at 0.0 and 4.6 Å in W(100)", "rev-vdW-DF2": 5.14, "RPBE": 5.91, "BEEF-vdW": 5.54, "r²SCAN+rVV10": 5.77}, {"member": "W at 1.2 and 5.1 Å in tetragonal WSi₂(112)", "note": "The state at 3.1 Å isn't the lowest that was found. A structure with one of the film's atoms moved by over 1.5 Å lies 3.48 eV lower, in rev-vdW-DF2 on the structures' mesh, and such structures weren't sought for themselves. The state at 5.1 Å isn't the lowest that was found. A structure with one of the film's atoms moved by over 1.5 Å lies 0.34 eV lower, in rev-vdW-DF2 on the structures' mesh, and such structures weren't sought for themselves.", "rev-vdW-DF2": 6.95, "RPBE": 7.75, "BEEF-vdW": 7.57, "r²SCAN+rVV10": 8.16}, {"member": "Zr at 1.1 and 4.6 Å in ZrSi₂(021)", "note": "At 4.6 Å the guest lies 1.0 Å off the site, beside or over the vacancy, rather than in it. The state at 4.6 Å has one of the film's atoms 1.2 Å off its site, so its energy includes that rearrangement.", "rev-vdW-DF2": 5.4, "RPBE": 6.03, "BEEF-vdW": 5.87, "r²SCAN+rVV10": 6.02}]}, {"quantity": "the energy at the outer site over that at the inner, in eV", "methods_and_checks": ["Plane-wave PAW DFT in VASP 6.6.1, with its usual datasets at 450 eV. rev-vdW-DF2 made the structures, from the proposals of the learned potential PET-MAD. RPBE, BEEF-vdW and r²SCAN+rVV10 are single points on those, with all lengths scaled to each one's own lattice. The face is an ideal one, in a small cell with no other defect, and energies are electronic unless they say otherwise. The outer site is that element's outermost, and the inner one the deepest that was calculated on the same sublattice, each with its depth under the face's outermost atoms. B, C, N, O, P, S, the halogens, Ga, As, In and Sb are counted from their hydrides less H2, H from H2, Mn from its free atom, and the rest from their solids. Our check against measurements, mostly quoted ones, had only lone atoms in pure metals, with no halogen and only two on a lattice site. It added the interstitials' zero-point energies. For the deepest H's energy against the enthalpy of solution in the bulk, in 14 cases (H), rev-vdW-DF2 was off by a mean 0.11 eV (24% of their mean size), and by 21% in the changes between them, which met our mark. The first figure is 42% in RPBE, 52% in BEEF-vdW and 23% in r²SCAN+rVV10. For the face's state against the deepest, beside the enthalpy of segregation, in 15 cases (C, S, Si and H), rev-vdW-DF2 was off by a mean 0.29 eV (23% of their mean size), and by 56% in the changes between them, which missed our mark. The first figure is 25% in RPBE, 25% in BEEF-vdW and 30% in r²SCAN+rVV10. Those on a lattice site were off by 0.70 eV (50%) and 0.75 eV (79%), against measurements that we had marked beforehand as weak."], "members": [{"member": "Al at 0.0 and 4.2 Å in NiAl(110)", "note": "At 0.0 Å the guest lies 1.4 Å off the site, beside or over the vacancy, rather than in it. The state at 0.0 Å isn't the lowest that was found. A structure with the guest over 2.4 Å from the site lies 0.14 eV lower, in rev-vdW-DF2 on the structures' mesh, and such structures weren't sought for themselves.", "rev-vdW-DF2": -3.95, "RPBE": -4.07, "BEEF-vdW": -4.15, "r²SCAN+rVV10": -4.54}, {"member": "Al at 0.0 and 4.2 Å in RuAl(110)", "note": "At 0.0 Å the guest lies 1.3 Å off the site, beside or over the vacancy, rather than in it.", "rev-vdW-DF2": -2.9, "RPBE": -2.93, "BEEF-vdW": -2.95, "r²SCAN+rVV10": -2.99}, {"member": "Al at 0.0 and 4.3 Å in RhAl(110)", "note": "At 0.0 Å the guest lies 1.2 Å off the site, beside or over the vacancy, rather than in it.", "rev-vdW-DF2": -5.52, "RPBE": -5.52, "BEEF-vdW": -5.59, "r²SCAN+rVV10": -6.32}, {"member": "Al at 0.0 and 4.4 Å in IrAl(110)", "note": "At 0.0 Å the guest lies 1.2 Å off the site, beside or over the vacancy, rather than in it. The state at 2.2 Å isn't the lowest that was found. A structure with the guest over 2.4 Å from the site lies 4.38 eV lower, in rev-vdW-DF2 on the structures' mesh, and such structures weren't sought for themselves.", "rev-vdW-DF2": -6.09, "RPBE": -6.08, "BEEF-vdW": -6.21, "r²SCAN+rVV10": -7.07}, {"member": "Al at 0.0 and 4.9 Å in Al₃Sc(111)", "note": "At 0.0 Å the guest lies 1.3 Å off the site, beside or over the vacancy, rather than in it. The state at 2.5 Å isn't the lowest that was found. A structure with the guest over 2.4 Å from the site lies 1.67 eV lower, in rev-vdW-DF2 on the structures' mesh, and such structures weren't sought for themselves.", "rev-vdW-DF2": -2.86, "RPBE": -3.02, "BEEF-vdW": -3.16, "r²SCAN+rVV10": -3.2}, {"member": "Al at 0.0 and 5.3 Å in Al₃Ta(110)", "note": "At 0.0 Å the guest lies 2.1 Å off the site, beside or over the vacancy, rather than in it. The state at 1.1 Å isn't the lowest that was found. A structure with the guest over 2.4 Å from the site lies 0.74 eV lower, in rev-vdW-DF2 on the structures' mesh, and such structures weren't sought for themselves.", "rev-vdW-DF2": -4.32, "RPBE": -4.6, "BEEF-vdW": -4.64, "r²SCAN+rVV10": -4.76}, {"member": "Al at 0.0 and 5.4 Å in Al₃Ti(110)", "note": "At 0.0 Å the guest lies 2.1 Å off the site, beside or over the vacancy, rather than in it.", "rev-vdW-DF2": -2.34, "RPBE": -2.71, "BEEF-vdW": -2.72, "r²SCAN+rVV10": -2.64}, {"member": "Al at 0.0 and 5.5 Å in γ-TiAl(110)", "rev-vdW-DF2": -3.01, "RPBE": -3.26, "BEEF-vdW": -3.27, "r²SCAN+rVV10": -3.24}, {"member": "Al at 0.0 and 5.8 Å in RuAl(100)", "note": "The state at 0.0 Å isn't the lowest that was found. A structure with the guest over 2.4 Å from the site lies 0.53 eV lower, in rev-vdW-DF2 on the structures' mesh, and such structures weren't sought for themselves.", "rev-vdW-DF2": -2.03, "RPBE": -2.15, "BEEF-vdW": -2.13, "r²SCAN+rVV10": -1.98}, {"member": "Co at 0.0 and 3.8 Å in CoSi₂(110)", "note": "At 0.0 Å the guest lies 2.4 Å off the site, beside or over the vacancy, rather than in it.", "rev-vdW-DF2": -5.03, "RPBE": -4.87, "BEEF-vdW": -5.07, "r²SCAN+rVV10": -5.45}, {"member": "Co at 0.0 and 4.0 Å in Co(0001)", "note": "At 0.0 Å the guest lies 1.4 Å off the site, beside or over the vacancy, rather than in it.", "rev-vdW-DF2": -4.11, "RPBE": -4.02, "BEEF-vdW": -4.02, "r²SCAN+rVV10": -4.63}, {"member": "Cu at 0.0 and 4.1 Å in Cu(111)", "note": "At 0.0 Å the guest lies 1.6 Å off the site, beside or over the vacancy, rather than in it. The state at 2.1 Å isn't the lowest that was found. A structure with one of the film's atoms moved by over 1.5 Å lies 1.76 eV lower, in rev-vdW-DF2 on the structures' mesh, and such structures weren't sought for themselves.", "rev-vdW-DF2": -3.62, "RPBE": -3.49, "BEEF-vdW": -3.47, "r²SCAN+rVV10": -4.21}, {"member": "Cu at 0.0 and 5.4 Å in Cu(100)", "note": "At 0.0 Å the guest lies 1.4 Å off the site, beside or over the vacancy, rather than in it. The state at 0.0 Å isn't the lowest that was found. A structure with the guest over 2.4 Å from the site lies 0.15 eV lower, in rev-vdW-DF2 on the structures' mesh, and such structures weren't sought for themselves. The state at 1.8 Å isn't the lowest that was found. A structure with the guest over 2.4 Å from the site lies 3.34 eV lower, in rev-vdW-DF2 on the structures' mesh, and such structures weren't sought for themselves.", "rev-vdW-DF2": -3.65, "RPBE": -3.49, "BEEF-vdW": -3.48, "r²SCAN+rVV10": -4.2}, {"member": "Ir at 0.0 and 4.4 Å in Ir(111)", "note": "At 0.0 Å the guest lies 2.1 Å off the site, beside or over the vacancy, rather than in it. The state at 0.0 Å isn't the lowest that was found. A structure with the guest over 2.4 Å from the site lies 0.05 eV lower, in rev-vdW-DF2 on the structures' mesh, and such structures weren't sought for themselves.", "rev-vdW-DF2": -4.73, "RPBE": -4.78, "BEEF-vdW": -4.67, "r²SCAN+rVV10": -5.22}, {"member": "Ir at 0.0 and 4.6 Å in Ir(211)", "note": "At 0.0 Å the guest lies 1.7 Å off the site, beside or over the vacancy, rather than in it. The state at 0.0 Å isn't the lowest that was found. A structure with the guest over 2.4 Å from the site lies 0.10 eV lower, in rev-vdW-DF2 on the structures' mesh, and such structures weren't sought for themselves. The state at 2.2 Å isn't the lowest that was found. A structure with one of the film's atoms moved by over 1.5 Å lies 2.72 eV lower, in rev-vdW-DF2 on the structures' mesh, and such structures weren't sought for themselves.", "rev-vdW-DF2": -6.31, "RPBE": -6.2, "BEEF-vdW": -6.14, "r²SCAN+rVV10": -6.87}, {"member": "Mo at 0.1 and 4.6 Å in tetragonal MoSi₂(110)", "note": "At 0.1 Å the guest lies 2.0 Å off the site, beside or over the vacancy, rather than in it. The state at 0.1 Å isn't the lowest that was found. A structure with the guest over 2.4 Å from the site lies 0.31 eV lower, in rev-vdW-DF2 on the structures' mesh, and such structures weren't sought for themselves. The state at 2.3 Å has one of the film's atoms 1.4 Å off its site, so its energy includes that rearrangement. The state at 2.3 Å isn't the lowest that was found. A structure with one of the film's atoms moved by over 1.5 Å lies 1.95 eV lower, in rev-vdW-DF2 on the structures' mesh, and such structures weren't sought for themselves.", "rev-vdW-DF2": -7.48, "RPBE": -7.56, "BEEF-vdW": -7.76, "r²SCAN+rVV10": -8.35}, {"member": "Mo at 0.6 and 4.1 Å in Mo₃Si(110)", "note": "At 0.6 Å the guest lies 2.2 Å off the site, beside or over the vacancy, rather than in it. The state at 0.6 Å isn't the lowest that was found. A structure with the guest over 2.4 Å from the site lies 0.52 eV lower, in rev-vdW-DF2 on the structures' mesh, and such structures weren't sought for themselves. The state at 1.5 Å isn't the lowest that was found. A structure with the guest over 2.4 Å from the site lies 0.64 eV lower, in rev-vdW-DF2 on the structures' mesh, and such structures weren't sought for themselves.", "rev-vdW-DF2": -4.23, "RPBE": -4.24, "BEEF-vdW": -4.22, "r²SCAN+rVV10": -4.57}, {"member": "N at 0.0 and 4.3 Å in TiN(100)", "note": "At 0.0 Å the guest lies 2.0 Å off the site, beside or over the vacancy, rather than in it. The state at 0.0 Å may be a magnet, as its test with spin gave no usable energy. The state at 4.3 Å may be a magnet, as its test with spin gave no usable energy.", "rev-vdW-DF2": -10.95, "RPBE": -10.74, "BEEF-vdW": -10.82, "r²SCAN+rVV10": -11.56}, {"member": "N at 0.0 and 4.8 Å in ε-TaN(10-11)", "note": "At 0.0 Å the guest lies 1.9 Å off the site, beside or over the vacancy, rather than in it. The state at 0.0 Å isn't the lowest that was found. A structure with the guest over 2.4 Å from the site lies 0.22 eV lower, in rev-vdW-DF2 on the structures' mesh, and such structures weren't sought for themselves. The state at 2.4 Å isn't the lowest that was found. A structure with the guest over 2.4 Å from the site lies 10.22 eV lower, in rev-vdW-DF2 on the structures' mesh, and such structures weren't sought for themselves.", "rev-vdW-DF2": -10.91, "RPBE": -10.71, "BEEF-vdW": -10.87, "r²SCAN+rVV10": -11.57}, {"member": "Nb at 0.0 and 4.6 Å in Nb(110)", "note": "At 0.0 Å the guest lies 2.0 Å off the site, beside or over the vacancy, rather than in it.", "rev-vdW-DF2": -2.6, "RPBE": -2.92, "BEEF-vdW": -2.83, "r²SCAN+rVV10": -2.75}, {"member": "Nb at 0.7 and 4.1 Å in NbSi₂(10-12)", "note": "At 0.7 Å the guest lies 2.0 Å off the site, beside or over the vacancy, rather than in it. At 4.1 Å the guest lies 1.0 Å off the site, beside or over the vacancy, rather than in it. The state at 0.7 Å has one of the film's atoms 1.4 Å off its site, so its energy includes that rearrangement. The state at 1.2 Å has one of the film's atoms 1.2 Å off its site, so its energy includes that rearrangement. The state at 4.1 Å has one of the film's atoms 1.3 Å off its site, so its energy includes that rearrangement.", "rev-vdW-DF2": -5.4, "RPBE": -5.61, "BEEF-vdW": -5.85, "r²SCAN+rVV10": -6.09}, {"member": "Ni at 0.0 and 4.0 Å in Ni(111)", "note": "At 0.0 Å the guest lies 1.3 Å off the site, beside or over the vacancy, rather than in it.", "rev-vdW-DF2": -3.54, "RPBE": -3.43, "BEEF-vdW": -3.39, "r²SCAN+rVV10": -3.94}, {"member": "Ni at 0.0 and 5.2 Å in Ni(100)", "note": "At 0.0 Å the guest lies 1.3 Å off the site, beside or over the vacancy, rather than in it. The state at 0.0 Å isn't the lowest that was found. A structure with the guest over 2.4 Å from the site lies 0.08 eV lower, in rev-vdW-DF2 on the structures' mesh, and such structures weren't sought for themselves. The state at 1.7 Å has one of the film's atoms 1.4 Å off its site, so its energy includes that rearrangement. The state at 1.7 Å isn't the lowest that was found. A structure with the guest over 2.4 Å from the site lies 3.20 eV lower, in rev-vdW-DF2 on the structures' mesh, and such structures weren't sought for themselves.", "rev-vdW-DF2": -3.88, "RPBE": -3.77, "BEEF-vdW": -3.74, "r²SCAN+rVV10": -4.63}, {"member": "Pd at 0.0 and 3.9 Å in Pd(100)", "note": "At 0.0 Å the guest lies 0.9 Å off the site, beside or over the vacancy, rather than in it.", "rev-vdW-DF2": -2.01, "RPBE": -1.83, "BEEF-vdW": -1.7, "r²SCAN+rVV10": -2.26}, {"member": "Pd at 0.0 and 4.5 Å in Pd(111)", "note": "At 0.0 Å the guest lies 0.9 Å off the site, beside or over the vacancy, rather than in it.", "rev-vdW-DF2": -1.74, "RPBE": -1.6, "BEEF-vdW": -1.53, "r²SCAN+rVV10": -2.0}, {"member": "Pt at 0.0 and 4.6 Å in Pt(111)", "note": "At 0.0 Å the guest lies 2.3 Å off the site, beside or over the vacancy, rather than in it.", "rev-vdW-DF2": -2.93, "RPBE": -3.03, "BEEF-vdW": -2.88, "r²SCAN+rVV10": -3.42}, {"member": "Rh at 0.0 and 3.7 Å in Rh(100)", "note": "At 0.0 Å the guest lies 1.2 Å off the site, beside or over the vacancy, rather than in it. The state at 0.0 Å isn't the lowest that was found. A structure with the guest over 2.4 Å from the site lies 0.20 eV lower, in rev-vdW-DF2 on the structures' mesh, and such structures weren't sought for themselves. The state at 1.8 Å isn't the lowest that was found. A structure with the guest over 2.4 Å from the site lies 2.88 eV lower, in rev-vdW-DF2 on the structures' mesh, and such structures weren't sought for themselves.", "rev-vdW-DF2": -4.03, "RPBE": -3.83, "BEEF-vdW": -3.74, "r²SCAN+rVV10": -4.4}, {"member": "Rh at 0.0 and 4.3 Å in Rh(111)", "note": "At 0.0 Å the guest lies 1.3 Å off the site, beside or over the vacancy, rather than in it.", "rev-vdW-DF2": -3.33, "RPBE": -3.22, "BEEF-vdW": -3.12, "r²SCAN+rVV10": -3.61}, {"member": "Rh at 0.0 and 4.5 Å in Rh(211)", "note": "At 0.0 Å the guest lies 1.3 Å off the site, beside or over the vacancy, rather than in it. The state at 0.7 Å isn't the lowest that was found. A structure with the guest over 2.4 Å from the site lies 0.26 eV lower, in rev-vdW-DF2 on the structures' mesh, and such structures weren't sought for themselves. The state at 2.2 Å isn't the lowest that was found. A structure with one of the film's atoms moved by over 1.5 Å lies 2.82 eV lower, in rev-vdW-DF2 on the structures' mesh, and such structures weren't sought for themselves.", "rev-vdW-DF2": -4.51, "RPBE": -4.39, "BEEF-vdW": -4.22, "r²SCAN+rVV10": -4.9}, {"member": "Rh at 0.0 and 5.2 Å in Rh(110)", "note": "At 0.0 Å the guest lies 1.5 Å off the site, beside or over the vacancy, rather than in it. The state at 0.0 Å isn't the lowest that was found. A structure with the guest over 2.4 Å from the site lies 0.21 eV lower, in rev-vdW-DF2 on the structures' mesh, and such structures weren't sought for themselves.", "rev-vdW-DF2": -3.94, "RPBE": -3.73, "BEEF-vdW": -3.64, "r²SCAN+rVV10": -4.21}, {"member": "Rh at 0.2 and 4.3 Å in RhAl(110)", "note": "At 0.2 Å the guest lies 2.4 Å off the site, beside or over the vacancy, rather than in it. The state at 2.3 Å isn't the lowest that was found. A structure with one of the film's atoms moved by over 1.5 Å lies 3.22 eV lower, in rev-vdW-DF2 on the structures' mesh, and such structures weren't sought for themselves.", "rev-vdW-DF2": -7.11, "RPBE": -7.03, "BEEF-vdW": -7.05, "r²SCAN+rVV10": -7.94}, {"member": "Ru at 0.0 and 3.9 Å in Ru(10-15)", "note": "At 0.0 Å the guest lies 1.3 Å off the site, beside or over the vacancy, rather than in it. The state at 2.3 Å isn't the lowest that was found. A structure with one of the film's atoms moved by over 1.5 Å lies 5.42 eV lower, in rev-vdW-DF2 on the structures' mesh, and such structures weren't sought for themselves.", "rev-vdW-DF2": -5.6, "RPBE": -5.53, "BEEF-vdW": -5.45, "r²SCAN+rVV10": -6.02}, {"member": "Ru at 0.0 and 4.2 Å in Ru(0001)", "note": "At 0.0 Å the guest lies 1.3 Å off the site, beside or over the vacancy, rather than in it.", "rev-vdW-DF2": -4.69, "RPBE": -4.59, "BEEF-vdW": -4.52, "r²SCAN+rVV10": -5.03}, {"member": "Ru at 0.0 and 4.4 Å in Ru(10-11)", "note": "At 0.0 Å the guest lies 1.6 Å off the site, beside or over the vacancy, rather than in it. The state at 0.0 Å isn't the lowest that was found. A structure with the guest over 2.4 Å from the site lies 0.06 eV lower, in rev-vdW-DF2 on the structures' mesh, and such structures weren't sought for themselves.", "rev-vdW-DF2": -5.11, "RPBE": -5.07, "BEEF-vdW": -4.96, "r²SCAN+rVV10": -5.51}, {"member": "Ru at 0.0 and 4.6 Å in Ru(10-10)", "note": "At 0.0 Å the guest lies 1.3 Å off the site, beside or over the vacancy, rather than in it. The state at 0.0 Å isn't the lowest that was found. A structure with the guest over 2.4 Å from the site lies 0.10 eV lower, in rev-vdW-DF2 on the structures' mesh, and such structures weren't sought for themselves.", "rev-vdW-DF2": -4.99, "RPBE": -4.87, "BEEF-vdW": -4.83, "r²SCAN+rVV10": -5.31}, {"member": "Ru at 1.3 and 4.3 Å in RuAl(100)", "note": "The state at 1.3 Å isn't the lowest that was found. A structure with the guest over 2.4 Å from the site lies 5.19 eV lower, in rev-vdW-DF2 on the structures' mesh, and such structures weren't sought for themselves.", "RPBE": 0.9, "BEEF-vdW": 0.91, "r²SCAN+rVV10": 1.19}, {"member": "Sc at 0.2 and 4.9 Å in Al₃Sc(111)", "note": "At 0.2 Å the guest lies 2.3 Å off the site, beside or over the vacancy, rather than in it. The state at 2.6 Å isn't the lowest that was found. A structure with one of the film's atoms moved by over 1.5 Å lies 0.92 eV lower, in rev-vdW-DF2 on the structures' mesh, and such structures weren't sought for themselves.", "rev-vdW-DF2": -4.52, "RPBE": -4.59, "BEEF-vdW": -4.86, "r²SCAN+rVV10": -5.18}, {"member": "Si at 0.0 and 3.2 Å in Mo₃Si(110)", "rev-vdW-DF2": -4.91, "RPBE": -4.97, "BEEF-vdW": -5.02, "r²SCAN+rVV10": -5.23}, {"member": "Si at 0.0 and 3.8 Å in CoSi₂(110)", "note": "At 0.0 Å the guest lies 1.2 Å off the site, beside or over the vacancy, rather than in it.", "rev-vdW-DF2": -3.91, "RPBE": -3.99, "BEEF-vdW": -4.07, "r²SCAN+rVV10": -4.28}, {"member": "Si at 0.0 and 4.1 Å in NbSi₂(10-12)", "note": "At 0.0 Å the guest lies 1.8 Å off the site, beside or over the vacancy, rather than in it. The state at 1.9 Å isn't the lowest that was found. A structure with one of the film's atoms moved by over 1.5 Å lies 1.34 eV lower, in rev-vdW-DF2 on the structures' mesh, and such structures weren't sought for themselves.", "rev-vdW-DF2": -4.17, "RPBE": -4.46, "BEEF-vdW": -4.51, "r²SCAN+rVV10": -4.59}, {"member": "Si at 0.0 and 4.2 Å in CsCl-type RuSi(110)", "note": "At 0.0 Å the guest lies 1.4 Å off the site, beside or over the vacancy, rather than in it.", "rev-vdW-DF2": -5.06, "RPBE": -5.24, "BEEF-vdW": -5.31, "r²SCAN+rVV10": -5.95}, {"member": "Si at 0.0 and 4.2 Å in MnP-type RhSi(011)", "note": "At 0.0 Å the guest lies 0.8 Å off the site, beside or over the vacancy, rather than in it. The state at 1.4 Å isn't the lowest that was found. A structure with the guest over 2.4 Å from the site lies 1.63 eV lower, in rev-vdW-DF2 on the structures' mesh, and such structures weren't sought for themselves. The state at 4.2 Å has a whole plane of the film shifted sideways by 0.4 Å, so its energy may depend on the slab's size.", "rev-vdW-DF2": -3.22, "RPBE": -3.28, "BEEF-vdW": -3.4, "r²SCAN+rVV10": -3.53}, {"member": "Si at 0.0 and 4.2 Å in TaSi₂(10-12)", "note": "At 0.0 Å the guest lies 1.7 Å off the site, beside or over the vacancy, rather than in it.", "rev-vdW-DF2": -4.65, "RPBE": -4.91, "BEEF-vdW": -4.97, "r²SCAN+rVV10": -5.08}, {"member": "Si at 0.0 and 4.4 Å in C54-TiSi₂(111)", "note": "At 0.0 Å the guest lies 1.2 Å off the site, beside or over the vacancy, rather than in it.", "rev-vdW-DF2": -4.04, "RPBE": -4.24, "BEEF-vdW": -4.35, "r²SCAN+rVV10": -4.41}, {"member": "Si at 0.0 and 4.4 Å in CoSi(100)", "note": "At 0.0 Å the guest lies 1.7 Å off the site, beside or over the vacancy, rather than in it. The clean slab may be a magnet, as its test with spin gave no usable energy.", "rev-vdW-DF2": -5.64, "RPBE": -5.73, "BEEF-vdW": -5.79, "r²SCAN+rVV10": -6.26}, {"member": "Si at 0.0 and 4.4 Å in tetragonal MoSi₂(112)", "note": "At 0.0 Å the guest lies 1.8 Å off the site, beside or over the vacancy, rather than in it. The state at 2.5 Å isn't the lowest that was found. A structure with one of the film's atoms moved by over 1.5 Å lies 0.17 eV lower, in rev-vdW-DF2 on the structures' mesh, and such structures weren't sought for themselves.", "rev-vdW-DF2": -4.3, "RPBE": -4.5, "BEEF-vdW": -4.57, "r²SCAN+rVV10": -4.71}, {"member": "Si at 0.0 and 4.4 Å in tetragonal WSi₂(112)", "note": "At 0.0 Å the guest lies 1.8 Å off the site, beside or over the vacancy, rather than in it.", "rev-vdW-DF2": -4.92, "RPBE": -5.14, "BEEF-vdW": -5.23, "r²SCAN+rVV10": -5.35}, {"member": "Si at 0.0 and 4.5 Å in IrSi(011)", "note": "The state at 1.5 Å has a whole plane of the film shifted sideways by 0.3 Å, so its energy may depend on the slab's size. The state at 1.5 Å isn't the lowest that was found. A structure with the guest over 2.4 Å from the site lies 1.69 eV lower, in rev-vdW-DF2 on the structures' mesh, and such structures weren't sought for themselves. The state at 2.7 Å has a whole plane of the film shifted sideways by 0.3 Å, so its energy may depend on the slab's size. The state at 4.5 Å has a whole plane of the film shifted sideways by 0.4 Å, so its energy may depend on the slab's size.", "rev-vdW-DF2": -3.27, "RPBE": -3.28, "BEEF-vdW": -3.45, "r²SCAN+rVV10": -3.53}, {"member": "Si at 0.0 and 4.5 Å in hexagonal MoSi₂(10-11)", "note": "At 0.0 Å the guest lies 2.1 Å off the site, beside or over the vacancy, rather than in it. The state at 2.7 Å isn't the lowest that was found. A structure with one of the film's atoms moved by over 1.5 Å lies 1.28 eV lower, in rev-vdW-DF2 on the structures' mesh, and such structures weren't sought for themselves.", "rev-vdW-DF2": -4.94, "RPBE": -5.26, "BEEF-vdW": -5.33, "r²SCAN+rVV10": -5.48}, {"member": "Si at 0.0 and 4.5 Å in tetragonal MoSi₂(110)", "note": "At 0.0 Å the guest lies 2.3 Å off the site, beside or over the vacancy, rather than in it.", "rev-vdW-DF2": -5.18, "RPBE": -5.51, "BEEF-vdW": -5.62, "r²SCAN+rVV10": -5.83}, {"member": "Si at 0.0 and 4.6 Å in NiSi₂(111)", "note": "At 0.0 Å the guest lies 1.1 Å off the site, beside or over the vacancy, rather than in it. The state at 1.4 Å isn't the lowest that was found. A structure with the guest over 2.4 Å from the site lies 3.81 eV lower, in rev-vdW-DF2 on the structures' mesh, and such structures weren't sought for themselves. The state at 3.0 Å has a whole plane of the film shifted sideways by 0.4 Å, so its energy may depend on the slab's size.", "rev-vdW-DF2": -4.32, "RPBE": -4.37, "BEEF-vdW": -4.51, "r²SCAN+rVV10": -5.16}, {"member": "Si at 0.0 and 4.9 Å in NiSi(111)", "note": "At 0.0 Å the guest lies 0.8 Å off the site, beside or over the vacancy, rather than in it.", "rev-vdW-DF2": -3.84, "RPBE": -3.88, "BEEF-vdW": -3.93, "r²SCAN+rVV10": -4.24}, {"member": "Si at 0.0 and 5.0 Å in NiSi(010)", "note": "At 0.0 Å the guest lies 1.9 Å off the site, beside or over the vacancy, rather than in it.", "rev-vdW-DF2": -4.49, "RPBE": -4.77, "BEEF-vdW": -4.79, "r²SCAN+rVV10": -5.07}, {"member": "Si at 0.0 and 5.0 Å in TiSi(210)", "note": "At 0.0 Å the guest lies 1.6 Å off the site, beside or over the vacancy, rather than in it.", "rev-vdW-DF2": -4.36, "RPBE": -4.61, "BEEF-vdW": -4.72, "r²SCAN+rVV10": -4.77}, {"member": "Si at 0.0 and 5.1 Å in PtSi(011)", "note": "At 0.0 Å the guest lies 2.2 Å off the site, beside or over the vacancy, rather than in it. The state at 0.0 Å isn't the lowest that was found. A structure with the guest over 2.4 Å from the site lies 0.19 eV lower, in rev-vdW-DF2 on the structures' mesh, and such structures weren't sought for themselves.", "rev-vdW-DF2": -4.35, "RPBE": -4.47, "BEEF-vdW": -4.48, "r²SCAN+rVV10": -4.94}, {"member": "Si at 0.0 and 5.1 Å in Ti₅Si₃(0001)", "note": "At 0.0 Å the guest lies 1.1 Å off the site, beside or over the vacancy, rather than in it. The state at 5.1 Å may be a magnet, as its test with spin gave no usable energy.", "rev-vdW-DF2": -3.44, "RPBE": -3.6, "BEEF-vdW": -3.69, "r²SCAN+rVV10": -3.67}, {"member": "Si at 0.0 and 5.4 Å in C49-TiSi₂(021)", "note": "At 0.0 Å the guest lies 1.9 Å off the site, beside or over the vacancy, rather than in it.", "rev-vdW-DF2": -4.98, "RPBE": -5.26, "BEEF-vdW": -5.34, "r²SCAN+rVV10": -5.53}, {"member": "Si at 0.0 and 5.6 Å in ZrSi₂(021)", "note": "At 0.0 Å the guest lies 2.1 Å off the site, beside or over the vacancy, rather than in it.", "rev-vdW-DF2": -4.82, "RPBE": -5.08, "BEEF-vdW": -5.16, "r²SCAN+rVV10": -5.3}, {"member": "Si at 0.0 and 6.1 Å in CoSi₂(111)", "note": "At 0.0 Å the guest lies 0.9 Å off the site, beside or over the vacancy, rather than in it. The state at 1.5 Å isn't the lowest that was found. A structure with the guest over 2.4 Å from the site lies 2.41 eV lower, in rev-vdW-DF2 on the structures' mesh, and such structures weren't sought for themselves.", "rev-vdW-DF2": -4.1, "RPBE": -4.19, "BEEF-vdW": -4.29, "r²SCAN+rVV10": -4.59}, {"member": "Si at 0.4 and 5.4 Å in ScSi(010)", "note": "At 0.4 Å the guest lies 2.1 Å off the site, beside or over the vacancy, rather than in it. The state at 0.4 Å may be a magnet, as its test with spin gave no usable energy.", "rev-vdW-DF2": -3.5, "RPBE": -3.84, "BEEF-vdW": -3.84, "r²SCAN+rVV10": -3.87}, {"member": "Si at 0.6 and 3.5 Å in δ-Ni₂Si(100)", "note": "At 0.6 Å the guest lies 1.6 Å off the site, beside or over the vacancy, rather than in it. At 3.5 Å the guest lies 1.1 Å off the site, beside or over the vacancy, rather than in it. The clean slab may be a magnet, as its test with spin gave no usable energy. The state at 3.1 Å isn't the lowest that was found. A structure with one of the film's atoms moved by over 1.5 Å lies 0.09 eV lower, in rev-vdW-DF2 on the structures' mesh, and such structures weren't sought for themselves. The state at 3.5 Å has one of the film's atoms 1.4 Å off its site, so its energy includes that rearrangement.", "rev-vdW-DF2": -3.76, "RPBE": -3.82, "BEEF-vdW": -3.88, "r²SCAN+rVV10": -4.32}, {"member": "Ta at 0.0 and 4.6 Å in Ta(110)", "note": "At 0.0 Å the guest lies 2.1 Å off the site, beside or over the vacancy, rather than in it.", "rev-vdW-DF2": -3.33, "RPBE": -3.62, "BEEF-vdW": -3.58, "r²SCAN+rVV10": -3.56}, {"member": "Ta at 0.8 and 4.2 Å in TaSi₂(10-12)", "note": "At 0.8 Å the guest lies 2.1 Å off the site, beside or over the vacancy, rather than in it. The state at 0.8 Å has one of the film's atoms 1.3 Å off its site, so its energy includes that rearrangement. The state at 4.2 Å isn't the lowest that was found. A structure with one of the film's atoms moved by over 1.5 Å lies 0.42 eV lower, in rev-vdW-DF2 on the structures' mesh, and such structures weren't sought for themselves.", "rev-vdW-DF2": -5.79, "RPBE": -5.91, "BEEF-vdW": -6.15, "r²SCAN+rVV10": -6.49}, {"member": "Ti at 0.0 and 4.5 Å in Ti(0001)", "note": "At 0.0 Å the guest lies 1.3 Å off the site, beside or over the vacancy, rather than in it. The clean slab is 0.02 eV lower with spin in rev-vdW-DF2, with a moment of 5.1 μB. Every method's energy includes that gain, and the structure wasn't relaxed with it. The state at 0.0 Å isn't the lowest that was found. A structure with one of the film's atoms moved by over 1.5 Å lies 0.18 eV lower, in rev-vdW-DF2 on the structures' mesh, and such structures weren't sought for themselves. The state at 2.2 Å is 0.02 eV lower with spin in rev-vdW-DF2, with a moment of 6.0 μB. Every method's energy includes that gain, and the structure wasn't relaxed with it. The state at 4.5 Å is 0.02 eV lower with spin in rev-vdW-DF2, with a moment of 5.7 μB. Every method's energy includes that gain, and the structure wasn't relaxed with it.", "rev-vdW-DF2": -2.57, "RPBE": -2.81, "BEEF-vdW": -2.83, "r²SCAN+rVV10": -2.87}, {"member": "Ti at 0.0 and 4.6 Å in C54-TiSi₂(131)", "note": "At 0.0 Å the guest lies 2.3 Å off the site, beside or over the vacancy, rather than in it. The state at 0.0 Å isn't the lowest that was found. A structure with the guest over 2.4 Å from the site lies 0.53 eV lower, in rev-vdW-DF2 on the structures' mesh, and such structures weren't sought for themselves. The state at 2.8 Å has one of the film's atoms 1.2 Å off its site, so its energy includes that rearrangement. The state at 2.8 Å isn't the lowest that was found. A structure with one of the film's atoms moved by over 1.5 Å lies 3.47 eV lower, in rev-vdW-DF2 on the structures' mesh, and such structures weren't sought for themselves. The state at 4.6 Å isn't the lowest that was found. A structure with one of the film's atoms moved by over 1.5 Å lies 0.68 eV lower, in rev-vdW-DF2 on the structures' mesh, and such structures weren't sought for themselves.", "rev-vdW-DF2": -6.0, "RPBE": -6.05, "BEEF-vdW": -6.33, "r²SCAN+rVV10": -6.52}, {"member": "Ti at 1.3 and 4.2 Å in γ-TiAl(110)", "note": "At 1.3 Å the guest lies 1.9 Å off the site, beside or over the vacancy, rather than in it. The state at 1.3 Å isn't the lowest that was found. A structure with the guest over 2.4 Å from the site lies 0.28 eV lower, in rev-vdW-DF2 on the structures' mesh, and such structures weren't sought for themselves.", "rev-vdW-DF2": -2.13, "RPBE": -2.21, "BEEF-vdW": -2.24, "r²SCAN+rVV10": -2.16}, {"member": "W at 0.0 and 4.4 Å in W(110)", "note": "At 0.0 Å the guest lies 2.0 Å off the site, beside or over the vacancy, rather than in it.", "rev-vdW-DF2": -5.89, "RPBE": -6.05, "BEEF-vdW": -6.06, "r²SCAN+rVV10": -6.46}]}]}